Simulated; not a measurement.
{"formula": "Rb3CaCe3S8", "space_group": "R-3m", "property": "a calculation that gave no result", "of": {"calculation": "magnetocrystalline anisotropy", "settings": {"functional": "r2SCAN", "self-consistent": false}}, "method": {"name": "magnetocrystalline anisotropy, for the crystal as relaxed in r²SCAN+rVV10", "program": "dft"}, "notes": ["The remaining notes are on the crystal's structure and ground state.", "r²SCAN leaves the 4f electron of trivalent Ce at the Fermi level, which can make an insulator a metal. A partly filled 4f shell has several states in r²SCAN, and a calculation can end in one that is up to 0.1 eV per atom above the lowest.", "r²SCAN+rVV10 can give a metal moments that are too large, or that the real one lacks, and can choose the wrong order."], "caution": "The crystal's structure or ground state is in some doubt; see the notes after the results.", "structure": {"cell": {"a": 8.235, "c": 22.874}, "sites": [["Rb", "9d", 0.5, 0, 0.5], ["Ca", "3a", 0, 0, 0], ["Ce", "9e", 0.5, 0, 0], ["S", "6c", 0, 0, 0.2678], ["S", "18h", 0.1619, 0.8381, 0.6034]], "relaxed_in": "r²SCAN+rVV10", "starting_structure": "a calculated one from the Alexandria database"}, "ground_state": {"method": "r²SCAN+rVV10", "program": "dft", "energy_above_hull_meV_per_atom": 48, "magnetic_order": "ferromagnetic", "kind_of_order_is_decided_in_this_method": false}, "notes_on_the_results": {"notes": ["The anisotropy is not settled, since the spins' response to spin–orbit coupling could not be solved.", "The remaining notes are on the crystal's structure and ground state.", "The magnetic order is undecided, since the lowest states are too close to rank with confidence.", "The ground state's Fermi level lies less than 0.1 eV above a gap of about 1.0 eV, with 1 electron between them for every 15 atoms, and less than 0.1 eV below a gap of about 0.4 eV, with 2 holes between them for every 15 atoms."]}, "run_times": {"this_calculation": ["r²SCAN single point with force-theorem magnetic anisotropy, stopped by an error (15 atoms, 108 k-points, spin-polarised): 2.1 min on 16 vCPUs (Intel Xeon)."]}}